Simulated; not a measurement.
{"formula": "Sr2Ir(OH)8", "space_group": "P2_1/c", "property": "lattice thermal conductivity", "of": {"temperature_K": 300}, "method": {"name": "the phonons' Boltzmann equation with three-phonon, four-phonon and isotope scattering but none by spins, and wave-like tunnelling between branches, on forces from r²SCAN", "program": "The DFT code, phono3py 4.13 and FourPhonon 1.3, with our own scripts for the force constants", "known_error": "In our tests near 300 K, some in PBEsol, crystals that were too anharmonic for this method or had imaginary modes came out at 0.3 to 4 times the measured value."}, "notes": ["The forces are those of the ferromagnetic state that was calculated, at 0 K. Heat that the spins carry is left out, and so is their scattering of phonons. That scattering would lower the lattice's part, above all where the spins are disordered. In our test at 300 K, MnF₂, MnO and MnTe, and NiO and Fe₂O₃ with a U, came out at 0.7 to 1.4 times their measured conductivities, but Cr₂O₃ at 3.4 times.", "Wavevectors q are in the reciprocal axes of the conventional cell.", "The values leave out spin–orbit coupling.", "The remaining notes are on the crystal's structure and ground state.", "The magnetic orders were compared without spin–orbit coupling, which is strong on Ir, and can change which is lowest.", "r²SCAN can choose the wrong magnetic order, or give one to a crystal that really has none."], "caution": "Some of these results are doubtful; see the notes after them.", "values": {"conductivity_W_per_m_K": null}, "structure": {"cell": {"a": 5.966, "b": 11.012, "c": 5.955, "beta": 112.73}, "sites": [["Sr", "4e", 0.2768, 0.1263, 0.6065], ["Ir", "2a", 0, 0, 0], ["O", "4e", 0.0224, 0.1695, 0.8758], ["O", "4e", 0.1144, 0.5629, 0.2495], ["O", "4e", 0.3485, 0.0272, 0.2324], ["O", "4e", 0.4388, 0.7299, 0.4715], ["H", "4e", 0.1393, 0.695, 0.734], ["H", "4e", 0.2395, 0.6259, 0.3346], ["H", "4e", 0.3611, 0.7406, 0.0761], ["H", "4e", 0.411, 0.0912, 0.1607]], "relaxed_in": "r²SCAN", "starting_structure": "a measured one from the Crystallography Open Database"}, "ground_state": {"method": "r²SCAN", "program": "dft", "energy_above_hull_meV_per_atom": 0, "magnetic_order": "ferromagnetic", "kind_of_order_is_decided_in_this_method": false}, "notes_on_the_results": {"notes": ["The conductivity isn't settled, since the calculation gives its phonons a mean width of 16.8% of their frequencies, counting none as over 100%, which is too wide for the method, whose limit is 8%. That width may be the method's error, since the crystal has stiff bonds, with phonons up to 3756 cm⁻¹, and where such bonds swing, as in a molecular ion, this method can overstate four-phonon scattering. Without four-phonon scattering, whose calculated rates are unsure once they are so high, the mean width would be 3.0%. The fitted force constants give no imaginary phonon.", "The solution itself came to 2.36 W/(m K), as a mean over directions. That and the figures below may be far off, and count as no values. In our tests, crystals that were too anharmonic mostly came out at 0.4 to 0.9 times their measured conductivities, but CuI at 4 times. The force constants were fitted to the forces in 70 randomly displaced supercells, with Born charges found by perturbation theory with PBEsol+U, on the crystal as relaxed in that, with a U of 2.5 eV on Ir.", "By direction, the solution came to 2.30 W/(m K) along a, 2.22 along b and 2.65 along c, and its principal values are 2.20, 2.22 and 2.66. The lowest lies 6° from the normal to b and c.", "The heat capacity is 2.51 MJ/(m³ K). In displacements as large as classical thermal motion's, the cubic forces are 18% of the harmonic ones. The strongest bonds set that figure, which says little of a loosely held atom. Over all the modes, most of which carry little heat, the phonons' widths are on average 16.8% of their frequencies, and would be 3.0% without four-phonon scattering. Four-phonon collisions make 27% of the scattering of those that carry the heat.", "Half of the heat is carried by phonons below 45 cm⁻¹, and nine tenths below 81, in a spectrum that reaches 3756 and whose widest gap runs from 1317 to 2946. Half is carried by free paths of over 22 nm, in modes that hold 0.64% of the heat capacity. Half is carried by phonons that are faster than 2.5 km/s, and half by those that live longer than 7.1 ps. These medians follow whichever modes still carry the heat, so more scattering can raise them.", "By frequency, 38% of the heat is carried below 40 cm⁻¹, and from there, in steps of 20 cm⁻¹, the shares are 31, 21, 4 and 2%, with 5% above 120. By branch, counted from the lowest at each wavevector, the first 6 carry 25, 27, 22, 6, 12 and 2%, and the other 108 together 7%.", "These are the 8 modes with the largest shares of the heat on this mesh of 147 wavevectors, each with its number of equivalent wavevectors, its frequency, speed and lifetime, and their joint share: branch 3 at q = (0, 0, 1/7), ×2, 39 cm⁻¹, 4.4 km/s, 17 ps, 4.8%; branch 3 at q = (1/7, 0, 0), ×2, 40 cm⁻¹, 4.4 km/s, 14 ps, 4.1%; branch 3 at q = (0, 1/3, 0), ×2, 45 cm⁻¹, 4.2 km/s, 10 ps, 3.8%; branch 5 at q = (0, 1/3, 1/7), ×4, 60 cm⁻¹, 3.9 km/s, 7.2 ps, 3.4%; branch 3 at q = (1/7, 0, −1/7), ×2, 41 cm⁻¹, 4.1 km/s, 10 ps, 2.6%; branch 5 at q = (1/7, 1/3, 0), ×4, 58 cm⁻¹, 3.5 km/s, 6.4 ps, 2.5%; branch 2 at q = (0, 1/3, 0), ×2, 28 cm⁻¹, 2.7 km/s, 15 ps, 2.4%; branch 5 at q = (1/7, 1/3, −1/7), ×4, 60 cm⁻¹, 3.6 km/s, 6.1 ps, 2.4%. The modes nearest Γ also stand for the longer waves that the mesh misses, so their shares, and those of the lowest frequencies, depend on the mesh. The four-phonon rates are sampled at random, so the lifetime and share of a mode that is scattered mostly that way can be far off.", "It would be 31% higher without four-phonon scattering, the same with one isotope of each element, and the same by relaxation times. Tunnelling between modes gives 28% of it, or 0.67 W/(m K), which is left out of the shares of the heat above. Our own correction for the longest sound waves, which phono3py's mesh samples poorly, gives 15% of the conductivity. In grains of 100 nm, whose walls scatter every phonon, it is 1.98 W/(m K), or 84% as much. That includes 0.67 W/(m K) of tunnelling, which was calculated again with the walls' scattering added to the modes' widths. Of the heat in those grains, tunnelling aside, half is carried below 52 cm⁻¹ and nine tenths below 87, and the lowest three branches carry 69%. With tunnelling, the conductivity within such a grain is 1.97 W/(m K) along a, 1.85 along b and 2.26 along c. Tunnelling isn't calculated again for the mean values without four-phonon scattering and with one isotope of each element, but is held at 0.67 W/(m K).", "By the fitted force constants, the lowest optical mode at Γ is 62 cm⁻¹, moving the atoms mostly along a, with 55% of its kinetic energy on Ir, 23% on O and 21% on Sr; and the lowest mode of the waves that double the cell, at q = (0, 1/2, 0), is 39 cm⁻¹, moving the atoms mostly along a, with 41% of its kinetic energy on Ir, 33% on Sr and 25% on O. Under 40 cm⁻¹ the fit can be off by tens of cm⁻¹, and can hide a weak instability. A mode can be low because its atoms are heavy, so these shares needn't show which atom is held most loosely.", "At 300 K its phonons are strongly damped. Heat then also shifts their frequencies, which is left out, and can change the value by a third or more. The widths and the four-phonon share may be too high, and the conductivity too low, since the crystal has stiff bonds, with phonons up to 3756 cm⁻¹, and where such bonds swing, as in a molecular ion, this method can overstate four-phonon scattering. Hydrogen's zero-point motion is large, and its effect on the force constants is left out. In our test, r²SCAN gave LiH 1.5 times its measured conductivity, and NaH 3 times a pressed pellet's.", "A separate calculation of its harmonic spectrum, by frozen waves, found no imaginary mode at its own wavevectors.", "The remaining notes are on the crystal's structure and ground state.", "The magnetic order is undecided, since the lowest states are too close to rank with confidence.", "The gap depends on the order: in r²SCAN and on the same k-points, another state, with opposed spins and no net moment, has a gap that is 0.06 eV wider.", "Without a U, the gap in r²SCAN of a compound with moments on an open d shell can be several times too narrow."]}, "run_times": {"this_property": ["Drawing of randomly displaced supercells: 6 s on 4 vCPUs (AMD EPYC).", "r²SCAN single point, 74 runs (spin-polarised): from 18 s (114 atoms, 2×2×2 k-mesh) to 1.8 min (190 atoms, 2×2×2 k-mesh) on 16 vCPUs, summing to 62 min.", "PBEsol+U single point, 2 runs (38 atoms, 24 k-points, spin-polarised): 15 to 23 s each on 4 vCPUs.", "PBEsol+U single point (38 atoms, 126 k-points, spin-polarised): 15 s on 16 vCPUs (AMD EPYC).", "PBEsol+U search for the lowest filling of the orbitals (38 atoms, 10 k-points, spin-polarised, light settings): 2.2 min on 4 vCPUs (Intel Xeon).", "PBEsol+U relaxation (38 atoms, 24 k-points, spin-polarised, 7 steps): 22 s on 16 vCPUs (AMD EPYC).", "PBEsol+U single point with band energies, 2 runs (38 atoms, 126 k-points, spin-polarised): 29 s (bands at 97 k-points) and 29 s (bands at 55 k-points) on 16 vCPUs (AMD EPYC).", "PBEsol+U DFPT permittivity and Born charges with their ground state (38 atoms, 90 k-points, further k-points of its own for the field's response, spin-polarised): 77 s on 16 vCPUs (AMD EPYC).", "phono3py and FourPhonon, phonon Boltzmann transport with three-phonon scattering and randomly sampled four-phonon processes, after a fit of force constants to given forces (38 atoms, 147 three-phonon q-points): 15 min on 16 vCPUs (AMD EPYC).", "Together these used 21 vCPU-hours."]}}